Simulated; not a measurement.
{"material": "amorphous SiO₂/largely crystalline HfO₂ with an oxide layer of Tc", "family": "dipole layers between amorphous silica and largely crystalline hafnia", "design": {"dopant": "Tc", "codopant": null, "share": 50}, "added_cations_1e14_per_cm2": {"Tc": 7.26}, "method": "Learned potentials made this structure. NEP89 quenched the two films, and PET-MAD relaxed them, and then, with every mass set to 25 u, melted the middle of the stack at 5000 K, held it at 3200 K for 4.5 ps, cooled it to 1400 K in 9 ps and then to 100 K, and relaxed it. r²SCAN at 500 eV (PAW, Γ point, dipole correction) then relaxed it for up to 12 steps, towards 0.12 eV/Å. Atoms tagged 0 stayed where the potentials put them, and those tagged 2 moved as one body. The undoped stacks' and crystalline oxides' values were calculated beforehand in the DFT code, with the same PAW files. A threshold shift is the vacuum step of a blank, which is the same stack with a layer of HfO₂, less this stack's. In trials with Tc alone, no chain of bonds joined the silica to the hafnia in 8 of 11 cells. The shift of such a cell is that of two separate faces with the oxide between them, and not of a bonded gate stack.", "check_against_measurements": "This method missed its check: for six elements, differences between mean shifts were 0.32 V off, where 0.25 was allowed and predicting no change gives 0.44. That supports a large change's direction, and not its size. The other quantities are unchecked. No measured shift was compared for Tc.", "limits": "There is no silicon channel, gate metal or fixed charge, and the layer was put at the interface by hand. The potentials have no explicit long-range electrostatics. PET-MAD's energies favour large dipoles more than r²SCAN's do, so it probably exaggerates differences between layers. The slab's free faces can set its gap. The melt's height is fixed by an assumed volume for each oxide, which the added thickness mostly repeats.", "note": "This is one small glass. Its step scatters from glass to glass by 0.6 to 1.2 V, depending on the layer, so only the mean of many is a prediction. A state's shares are as the DFT code divides it among the atoms, and another division would give other shares.", "zero_of_the_shifts": "The blank only adds HfO₂ to HfO₂, which should shift nothing, yet its vacuum step lies 0.26 ± 0.05 V from that of the stack with no layer, for an unknown cause. So the zero of these shifts is unsure by about that much, and those from the blank were mostly more negative than the measured ones.", "r2SCAN": {"vacuum_step_hafnia_less_silica_eV": -3.303, "slab_gap_eV": 0.235, "highest_filled_state_shares": {"O": 0.97, "Si": 0.03, "Hf": 0.0, "Tc": 0.0}, "lowest_empty_state_shares": {"O": 0.49, "Si": 0.0, "Hf": 0.02, "Tc": 0.49}, "threshold_shift_V": 1.375, "largest_force_left_eV_per_angstrom": 0.314, "dopants": {"Tc": {"effective_coordination_number": 4.0, "oxygen_bond_angstrom": 1.73, "share_of_its_oxygens_on_Si": 0.0, "share_of_its_oxygens_on_Hf": 0.47}}, "Si_O_Si_bridges": 48, "oxygens_on_one_Si": 0, "O_O_bonds": 0}, "structure_from_the_learned_potentials": {"cell_angstrom": [10.5, 10.5, 32.0], "elements": "O O O O Si O O Si Si Si O O Si O O O O Si Si O O O O O Si Si O Si O O O O O Si Si Si O Si Si Si Si O O O O O O Si O O O O O O O O O O Si Si Si O O Si O O Si O O O Si O O O O O Hf O O Hf O O O O Hf O O O O O O O Hf O Hf O Hf O O Hf O O Hf Hf Hf Hf O Hf Hf O O Hf O O Hf O O O O O O Hf Hf O Hf O O O O O Hf Hf Hf O O Hf O Hf O O Hf O O O O O O O O O O O O O O Tc Tc O Tc O O Tc O O O O O O Tc Tc O O O O O O Tc Tc O O", "tags": "101101000001100010010001011001010111111110001101100101011110111010010001211112222122122111112211122211121112211212122121211121121212222212211222111111111111111111111111111111111111", "positions_angstrom": [[2.078, 6.792, 10.255], [8.428, 9.501, 7.212], [1.186, 2.406, 9.46], [0.866, 6.141, 12.497], [6.46, 1.243, 5.736], [7.774, 6.709, 11.234], [7.334, 5.438, 5.453], [0.918, 10.482, 6.25], [5.293, 10.36, 7.98], [8.407, 6.592, 5.911], [3.147, 2.494, 5.819], [8.985, 4.827, 12.386], [6.822, 7.982, 10.823], [2.041, 4.934, 5.789], [6.105, 4.55, 7.702], [6.341, 0.931, 7.328], [5.184, 10.354, 9.573], [0.314, 2.493, 8.063], [7.405, 8.448, 7.908], [1.869, 9.717, 9.862], [0.814, 1.424, 6.972], [8.409, 8.034, 5.081], [5.873, 8.886, 7.519], [4.565, 5.028, 10.05], [0.693, 5.272, 6.657], [5.353, 10.431, 11.195], [5.706, 1.473, 11.64], [3.574, 0.929, 5.864], [9.287, 2.164, 8.456], [5.342, 2.707, 9.365], [3.861, 0.274, 7.34], [3.879, 10.087, 11.742], [2.281, 0.068, 5.352], [0.526, 9.361, 9.022], [2.093, 7.016, 11.872], [10.499, 4.961, 11.776], [3.319, 6.654, 17.88], [0.736, 6.515, 9.402], [9.043, 1.211, 9.735], [7.513, 5.147, 11.737], [2.306, 9.981, 11.411], [7.872, 6.982, 7.403], [10.147, 10.115, 5.301], [5.003, 0.852, 5.066], [6.492, 9.347, 11.681], [10.422, 7.906, 9.372], [0.218, 3.897, 7.322], [6.455, 2.376, 10.502], [1.638, 0.949, 11.743], [9.927, 5.966, 5.886], [1.153, 6.205, 7.884], [5.348, 7.344, 10.637], [7.592, 0.254, 5.075], [1.874, 8.602, 12.214], [3.555, 4.084, 7.829], [7.47, 1.232, 9.94], [3.531, 6.355, 12.265], [7.245, 3.76, 10.858], [0.797, 2.172, 11.062], [6.264, 4.364, 6.071], [4.814, 5.982, 11.347], [9.815, 10.335, 9.442], [10.384, 5.361, 10.173], [4.898, 4.13, 8.743], [9.718, 1.799, 11.082], [6.743, 2.852, 5.621], [3.355, 4.049, 6.204], [0.874, 3.579, 11.87], [0.94, 9.397, 7.454], [4.732, 4.597, 5.515], [8.635, 9.6, 5.603], [7.525, 8.536, 9.49], [4.602, 9.547, 25.119], [10.164, 0.801, 19.363], [9.4, 8.914, 18.104], [3.292, 4.358, 23.264], [7.023, 8.747, 19.648], [7.371, 0.801, 26.879], [2.073, 9.546, 24.913], [0.831, 2.548, 26.501], [7.371, 7.803, 26.89], [5.614, 2.492, 20.859], [7.371, 4.296, 26.885], [4.928, 4.302, 26.927], [4.394, 0.841, 21.56], [4.928, 7.796, 26.93], [4.607, 2.55, 25.114], [8.45, 9.548, 21.142], [0.657, 7.775, 22.797], [3.034, 6.076, 21.343], [0.784, 4.236, 23.03], [3.222, 9.537, 21.401], [6.076, 2.548, 26.507], [9.85, 9.547, 25.122], [7.12, 2.606, 22.723], [5.808, 9.449, 21.261], [4.416, 4.366, 21.442], [4.929, 0.8, 26.93], [7.322, 6.056, 24.93], [6.075, 9.547, 26.511], [8.525, 0.744, 23.229], [3.134, 7.822, 23.305], [9.678, 0.869, 21.374], [0.826, 6.048, 26.503], [1.9, 2.672, 22.885], [1.816, 9.607, 22.815], [0.745, 1.057, 22.66], [3.488, 7.798, 25.398], [6.071, 6.049, 26.511], [10.323, 7.611, 19.944], [5.929, 0.86, 22.933], [8.735, 7.8, 25.412], [7.928, 7.212, 20.94], [7.321, 9.549, 24.926], [7.118, 6.049, 22.703], [4.605, 6.05, 25.111], [10.183, 4.302, 26.932], [3.508, 4.164, 16.7], [2.124, 7.801, 26.877], [6.217, 0.645, 15.24], [9.851, 6.051, 25.118], [1.718, 5.96, 22.866], [7.114, 9.562, 22.865], [3.216, 0.78, 23.277], [3.491, 4.299, 25.395], [9.804, 5.235, 19.203], [5.896, 4.224, 22.847], [2.078, 2.55, 24.913], [3.177, 2.557, 21.348], [2.124, 4.295, 26.87], [4.437, 7.749, 21.724], [3.493, 0.798, 25.396], [8.739, 4.3, 25.41], [10.184, 0.799, 26.93], [9.854, 2.552, 25.118], [0.83, 9.546, 26.503], [8.515, 7.839, 23.246], [8.741, 0.799, 25.407], [2.124, 0.796, 26.867], [8.787, 0.735, 16.827], [6.787, 2.019, 19.193], [2.075, 6.054, 24.917], [10.182, 7.796, 26.934], [7.326, 2.554, 24.924], [0.249, 9.592, 21.48], [4.813, 8.203, 19.484], [5.581, 6.119, 21.307], [2.062, 9.048, 18.928], [8.23, 3.122, 18.33], [5.306, 7.36, 15.674], [4.14, 0.445, 19.406], [7.994, 1.901, 20.994], [0.176, 2.734, 16.9], [5.661, 2.231, 17.554], [8.372, 4.283, 23.256], [9.476, 4.628, 20.708], [3.256, 4.974, 18.153], [1.746, 4.554, 18.782], [9.176, 3.506, 16.785], [7.988, 7.191, 15.268], [7.039, 0.092, 19.02], [3.678, 9.385, 18.709], [5.981, 5.35, 12.324], [10.137, 5.94, 21.753], [3.65, 1.459, 15.605], [8.39, 3.015, 15.387], [5.553, 3.246, 14.791], [7.758, 4.528, 20.786], [6.754, 6.855, 16.361], [9.974, 10.487, 17.769], [5.933, 7.788, 23.146], [6.665, 5.193, 16.661], [0.894, 10.421, 16.881], [9.506, 5.14, 16.608], [7.009, 7.714, 17.947], [4.008, 9.486, 17.078], [5.261, 1.922, 15.78], [9.724, 7.961, 21.439], [10.29, 3.1, 20.89], [4.485, 4.469, 19.354]]}, "structure_after_r2SCAN": {"cell_angstrom": [10.5, 10.5, 32.0], "elements": "O O O O Si O O Si Si Si O O Si O O O O Si Si O O O O O Si Si O Si O O O O O Si Si Si O Si Si Si Si O O O O O O Si O O O O O O O O O O Si Si Si O O Si O O Si O O O Si O O O O O Hf O O Hf O O O O Hf O O O O O O O Hf O Hf O Hf O O Hf O O Hf Hf Hf Hf O Hf Hf O O Hf O O Hf O O O O O O Hf Hf O Hf O O O O O Hf Hf Hf O O Hf O Hf O O Hf O O O O O O O O O O O O O O Tc Tc O Tc O O Tc O O O O O O Tc Tc O O O O O O Tc Tc O O", "tags": "101101000001100010010001011001010111111110001101100101011110111010010001211112222122122111112211122211121112211212122121211121121212222212211222111111111111111111111111111111111111", "positions_angstrom": [[2.076, 6.785, 10.257], [8.428, 9.501, 7.212], [1.183, 2.41, 9.465], [0.862, 6.139, 12.495], [6.46, 1.243, 5.736], [7.766, 6.707, 11.214], [7.334, 5.438, 5.453], [0.918, 10.482, 6.25], [5.293, 10.36, 7.98], [8.407, 6.592, 5.911], [3.147, 2.494, 5.819], [8.981, 4.832, 12.373], [6.814, 7.988, 10.814], [2.041, 4.934, 5.789], [6.105, 4.55, 7.702], [6.341, 0.931, 7.328], [5.186, 10.353, 9.575], [0.314, 2.493, 8.063], [7.405, 8.448, 7.908], [1.868, 9.707, 9.861], [0.814, 1.424, 6.972], [8.409, 8.034, 5.081], [5.873, 8.886, 7.519], [4.563, 5.026, 10.048], [0.693, 5.272, 6.657], [5.351, 10.434, 11.191], [5.709, 1.474, 11.631], [3.574, 0.929, 5.864], [9.287, 2.164, 8.456], [5.336, 2.705, 9.363], [3.861, 0.274, 7.34], [3.873, 10.094, 11.74], [2.281, 0.068, 5.352], [0.522, 9.359, 9.017], [2.095, 7.012, 11.868], [10.499, 4.96, 11.761], [2.399, 6.508, 17.333], [0.735, 6.516, 9.396], [9.043, 1.206, 9.729], [7.513, 5.148, 11.702], [2.302, 9.977, 11.403], [7.872, 6.982, 7.403], [10.147, 10.115, 5.301], [5.003, 0.852, 5.066], [6.484, 9.344, 11.687], [10.42, 7.905, 9.379], [0.218, 3.897, 7.322], [6.456, 2.371, 10.486], [1.635, 0.945, 11.745], [9.927, 5.966, 5.886], [1.153, 6.205, 7.884], [5.341, 7.344, 10.634], [7.592, 0.254, 5.075], [1.879, 8.598, 12.214], [3.555, 4.084, 7.829], [7.472, 1.228, 9.938], [3.531, 6.347, 12.259], [7.244, 3.761, 10.839], [0.792, 2.168, 11.059], [6.264, 4.364, 6.071], [4.812, 5.979, 11.335], [9.816, 10.332, 9.442], [10.385, 5.358, 10.167], [4.898, 4.13, 8.743], [9.715, 1.792, 11.083], [6.743, 2.852, 5.621], [3.355, 4.049, 6.204], [0.862, 3.575, 11.877], [0.94, 9.397, 7.454], [4.732, 4.597, 5.515], [8.635, 9.6, 5.603], [7.523, 8.545, 9.491], [4.302, 9.554, 24.239], [9.7, 0.706, 18.405], [8.501, 8.818, 17.581], [2.97, 4.367, 22.386], [6.648, 8.774, 18.672], [7.07, 0.808, 25.999], [1.772, 9.552, 24.033], [0.53, 2.554, 25.621], [7.07, 7.81, 26.011], [5.29, 2.535, 20.047], [7.07, 4.303, 26.005], [4.627, 4.308, 26.048], [4.069, 0.863, 20.69], [4.627, 7.802, 26.05], [4.306, 2.556, 24.234], [8.102, 9.554, 20.271], [0.324, 7.736, 21.878], [2.732, 6.08, 20.489], [0.456, 4.236, 22.213], [2.865, 9.56, 20.538], [5.775, 2.555, 25.628], [9.549, 9.554, 24.242], [6.803, 2.626, 21.853], [5.47, 9.435, 20.386], [4.108, 4.372, 20.561], [4.628, 0.807, 26.05], [7.021, 6.063, 24.05], [5.774, 9.554, 25.631], [8.22, 0.756, 22.337], [2.804, 7.842, 22.428], [9.321, 0.907, 20.46], [0.525, 6.055, 25.624], [1.564, 2.67, 22.009], [1.499, 9.622, 21.948], [0.424, 1.052, 21.74], [3.187, 7.805, 24.519], [5.77, 6.056, 25.631], [10.048, 7.607, 19.11], [5.614, 0.856, 22.069], [8.434, 7.806, 24.532], [7.689, 7.239, 20.064], [7.02, 9.556, 24.046], [6.806, 6.029, 21.843], [4.304, 6.057, 24.231], [9.882, 4.308, 26.052], [2.861, 4.182, 15.951], [1.824, 7.808, 25.997], [5.357, 0.51, 14.537], [9.55, 6.058, 24.238], [1.419, 5.927, 21.996], [6.768, 9.594, 21.974], [2.885, 0.776, 22.405], [3.19, 4.306, 24.516], [9.561, 5.133, 18.132], [5.589, 4.256, 21.975], [1.777, 2.557, 24.033], [2.865, 2.566, 20.497], [1.824, 4.302, 25.99], [4.125, 7.745, 20.849], [3.192, 0.805, 24.516], [8.438, 4.307, 24.531], [9.883, 0.806, 26.05], [9.553, 2.558, 24.238], [0.529, 9.552, 25.623], [8.268, 7.821, 22.344], [8.44, 0.806, 24.528], [1.823, 0.803, 25.987], [8.181, 0.542, 15.959], [6.355, 2.085, 18.287], [1.774, 6.061, 24.037], [9.881, 7.803, 26.055], [7.026, 2.561, 24.044], [-0.125, 9.592, 20.616], [4.244, 8.197, 18.688], [5.303, 6.14, 20.429], [1.536, 9.214, 18.176], [7.869, 3.076, 17.458], [4.458, 6.921, 15.018], [3.737, 0.52, 18.578], [7.648, 1.926, 20.121], [-0.418, 2.54, 15.796], [5.163, 2.293, 16.752], [8.045, 4.298, 22.381], [9.224, 4.57, 19.65], [2.69, 4.851, 17.48], [1.405, 4.116, 18.314], [8.644, 3.425, 15.795], [7.145, 7.155, 14.433], [6.529, 0.14, 18.17], [3.179, 9.451, 17.955], [5.984, 5.348, 12.315], [9.874, 5.831, 20.735], [2.868, 1.387, 15.273], [7.66, 2.916, 14.535], [4.614, 3.083, 13.959], [7.523, 4.588, 19.831], [6.018, 6.667, 15.581], [9.284, 10.255, 16.942], [5.653, 7.801, 22.277], [6.21, 5.028, 15.976], [0.093, 9.837, 16.008], [9.038, 5.04, 15.566], [6.238, 7.639, 17.108], [3.502, 9.426, 16.33], [4.487, 1.842, 15.082], [9.392, 7.993, 20.585], [9.987, 3.03, 19.994], [4.146, 4.515, 18.492]]}, "run_times": ["melt and quench of 2 cells with the learned potential PET-MAD, 64 runs (180 atoms): 2,883 to 8,793 s each on 4 vCPUs (AMD EPYC, Intel Xeon).", "r²SCAN relaxation, 114 runs (180 atoms): 167 to 1,161 s each on 16 vCPUs (AMD EPYC, Intel Xeon).", "HSE06 single point, 4 runs (180 atoms): 916 to 1,909 s each on 16 vCPUs (AMD EPYC, Intel Xeon).", "r²SCAN relaxation (180 atoms): 895 s on 16 vCPUs (AMD EPYC)."]}